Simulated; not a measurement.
{"formula": "Y4ZrN5", "space_group": "I4/m", "property": "surface energy and work function", "of": {"face": "(1 1 0)", "termination": "Y, with N at 0.09 Å beneath it as cut"}, "method": {"name": "r²SCAN on a slab", "program": "dft", "known_error": "In our r²SCAN tests, work functions were 0.2 eV too low on average and up to 0.7 (37 faces of 16 crystals), and five elements' mean surface energies within 21% of measurement; compounds' are untested."}, "notes": ["Those differ slightly, which adds to the error of any difference between the runs, and can by itself fail a check.", "The surface stress is rough: in our test on one face of a metal, it went from 0.8 to 1.9 N/m with the mesh and the thickness.", "The cut breaks 30.8 Y–Y (3.40 to 3.42 Å), 23.1 Y–N (2.41 to 2.52 Å) and 7.7 Y–Zr (3.41 Å) bonds per nm², for the two new faces together.", "The slab is bare and stoichiometric. A learned potential (PET-OMat) chose its cut and starting positions, from which r²SCAN relaxed it. A reconstruction may have been missed, and no other thickness was tried."], "structure": {"cell": {"a": 7.617, "c": 4.824}, "sites": [["Y", "8h", 0.2008, 0.3996, 0], ["Zr", "2a", 0, 0, 0], ["N", "2b", 0, 0, 0.5], ["N", "8h", 0.0953, 0.7132, 0]], "relaxed_in": "r²SCAN", "starting_structure": "a calculated one from the Alexandria database", "slab": {"atoms": 30, "thickness_A": 16.2, "surface_cell": {"a": 4.82, "b": 5.9, "gamma": 65.9}}}, "values": {"surface_energy_J_per_m2": 1.83, "work_function_eV": 1.69, "tensile_surface_stress_averaged_over_directions_N_per_m": 1.3, "outer_atoms_move_out_from_slab_middle_A": {"Y": -0.11}}, "ground_state": {"method": "r²SCAN", "program": "dft", "energy_above_hull_meV_per_atom": 9, "magnetic_order": "none"}, "run_times": {"this_property": ["The learned potential PET-OMat, first guess at the structure, which DFT may not use (10 atoms): 13 s on 4 vCPUs (Intel Xeon).", "The learned potential PET-OMat, screening and relaxations of candidate slabs, 3 runs (at most 112 atoms): from 42 s (1 face) to 2.6 min (14 faces) on 16 vCPUs, summing to 4.0 min.", "r²SCAN relaxation in a fixed cell, 2 runs (cell with vacuum, 6 steps): 1.9 min (50 atoms, 25 k-points) and 5.5 min (30 atoms, 40 k-points) on 4 vCPUs (Intel Xeon).", "r²SCAN single point, 3 runs: from 61 s (10 atoms, 1,872 k-points) to 7.2 min (50 atoms, 64 k-points, cell with vacuum) on 4 vCPUs, summing to 9.3 min.", "r²SCAN single point (10 atoms, 1,728 k-points): 51 s on 16 vCPUs (Intel Xeon Platinum 8488C).", "r²SCAN single point (30 atoms, 96 k-points, cell with vacuum): 5 s on one H100 GPU.", "r²SCAN relaxation in a fixed cell, 3 runs (cell with vacuum): from 40 s (30 atoms, 64 k-points, 7 steps) to 1.7 min (60 atoms, 24 k-points, 6 steps) on 16 vCPUs (AMD EPYC), summing to 3.6 min.", "r²SCAN single point (30 atoms, 144 k-points, cell with vacuum): 51 s on 16 vCPUs (AMD EPYC).", "r²SCAN single point, 3 runs: from 55 s (20 atoms, 864 k-points) to 2.0 min (60 atoms, 48 k-points, cell with vacuum) on 16 vCPUs (AMD EPYC), summing to 4.3 min.", "Together these used 4.8 vCPU-hours and 5 s of an H100.", "These runs were for 5 cuts of its faces together."]}}